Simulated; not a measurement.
{"formula": "C6H14Cl3N2NaO8", "space_group": "P-1", "property": "relaxed structure and formation energy", "method": {"name": "r²SCAN+rVV10", "program": "dft", "known_error": "On molecular and organic crystals with hydrogen in our tests, none with a Hubbard U, it put 14 formation energies 0.1 eV per atom below their measured enthalpies, and made volumes 5% too small, on average. Its competing phases and elements may have used any of our builds. Put on one zero, their energies agreed within 0.13 meV per atom in nine of ten, but about one magnetic run in fifty ended in another state."}, "notes": ["The hull is built from a list of measured and predicted phases of these elements, in the same method. Most of those were relaxed by a learned potential and then loosely by DFT, which in a few left the potential's cell as it was.", "The formation energy leaves out zero-point energy, which matters with so much hydrogen, and in our tests those of compounds rich in N–H bonds lay 0.06 to 0.19 eV per atom below their measured enthalpies.", "An organic compound can lie far above the hull and still keep, since its bonds change only over high barriers.", "The groups are judged by their atoms' distances, and leave out bonds to metals.", "A label such as C1 counts that element's sites, in the structure's order.", "Our list of phases has no other structure of this formula, so none was compared.", "The gap in r²SCAN+rVV10 is typically 20 to 30% too narrow, by our tests."], "values": {"formation_energy_eV_per_atom": -0.796, "energy_above_hull_meV_per_atom": 167, "cohesive_energy_eV_per_atom": 4.22, "band_gap_eV": 3.64, "gap_is_direct": false, "least_direct_gap_eV": 3.67, "density_g_per_cm3": 1.74, "volume_Å3_per_atom": 10.4, "magnetic_order": "none", "covalent_groups_of_non_metals_per_formula_unit": {"C6H2Cl3N2O2": 1, "H2O": 6}, "dimensions_of_bonding": 1, "is_polar": false, "nearest_neighbours_Å": {"O–H": 0.97, "N–H": 1.02, "C–O": 1.26, "C–N": 1.32, "C–C": 1.37, "C–Cl": 1.71, "Na–O": 2.32}, "neighbours": {"Na": "5 O at 2.32 to 2.38 Å", "C1 and C5": "1 N at 1.34 Å and 2 C at 1.37 to 1.51 Å", "C2 and C3": "2 C at 1.37 to 1.41 Å (120 to 121° apart) and 1 Cl at 1.71 to 1.72 Å", "C4": "1 N at 1.32 Å, 1 C at 1.39 Å (N–C–C 124°) and 1 Cl at 1.73 Å", "C6": "2 O at 1.26 Å (127° apart) and 1 C at 1.51 Å", "O1 and O7": "2 H at 0.98 Å (107° apart) and 2 Na at 2.34 to 2.38 Å (Na–O–Na 93 to 95°)", "O2, O4 and O6": "2 H at 0.97 to 0.99 Å (105 to 107° apart)", "O3": "2 H at 0.98 Å (101° apart) and 1 Na at 2.32 Å", "O5 and O8": "1 C at 1.26 Å", "N1": "2 H at 1.02 Å (119° apart) and 1 C at 1.34 Å", "N2": "2 C at 1.32 and 1.34 Å (117° apart)", "H1, H2, H3, H4, H6, H7, H10, H11, H12 and H13": "1 O at 0.97 to 0.99 Å, facing 1 O at 1.77 to 1.98 Å (O–H···O 160 to 176°)", "H5": "1 O at 0.98 Å, facing 1 O at 1.73 Å (O–H···O 167°)", "H8 and H9": "1 N at 1.02 Å, facing 1 O at 2.04 Å (N–H···O 162 to 165°)", "H14": "1 O at 0.98 Å, facing 1 N at 1.86 Å (O–H···N 179°)", "Cl1, Cl2 and Cl3": "1 C at 1.71 to 1.73 Å"}, "shortest_distances_of_other_pairs_Å": {"Na–Na": 3.43}, "lowest_mixture_of_other_formulas": [{"formula": "NH4Cl", "space_group": "P-43m", "share_of_atoms": 0.353, "formation_energy_eV_per_atom": -0.706, "structure_is_from": "the Materials Project"}, {"formula": "H2O", "space_group": "R-3", "share_of_atoms": 0.265, "formation_energy_eV_per_atom": -1.067, "structure_is_from": "the Materials Project"}, {"formula": "CO2", "space_group": "Pa-3", "share_of_atoms": 0.221, "formation_energy_eV_per_atom": -1.384, "structure_is_from": "the Materials Project"}, {"formula": "C", "share_of_atoms": 0.103}, {"formula": "NaCl", "space_group": "Fm-3m", "share_of_atoms": 0.059, "formation_energy_eV_per_atom": -2.147, "structure_is_from": "the Materials Project"}], "energy_above_that_mixture_meV_per_atom": 167}, "measured": ["Measured at 200 K: a = 6.562 Å, b = 8.457 Å, c = 13.855 Å, α = 78.75°, β = 79.37° and γ = 88.86° (Smith, Acta Crystallographica E, 2015; COD 2240931). The relaxed volume is 4.5% smaller. In the measured cell, the relaxed fractional coordinates put every atom but H within 0.10 Å of its measured place, and every H within 0.24 Å. A measured place of H is often rough, above all where it was found with X-rays, which hardly see H and put it too near the atom that it is bonded to.", "Measured: volume 10.90 Å³/atom (200 K, diffraction)."], "structure": {"cell": {"a": 6.44, "b": 8.383, "c": 13.56, "alpha": 78.86, "beta": 80.05, "gamma": 89.18}, "sites": [["Na", "2i", 0.2445, 0.4277, 0.0165], ["C", "2i", 0.2515, 0.5769, 0.5029], ["C", "2i", 0.2635, 0.4386, 0.457], ["C", "2i", 0.2794, 0.727, 0.4335], ["C", "2i", 0.3015, 0.4575, 0.3514], ["C", "2i", 0.3159, 0.7328, 0.33], ["C", "2i", 0.339, 0.8941, 0.2564], ["O", "2i", 0.0806, 0.5348, 0.8779], ["O", "2i", 0.142, 0.2756, 0.7789], ["O", "2i", 0.1444, 0.1552, 0.0538], ["O", "2i", 0.1757, 0.8249, 0.7344], ["O", "2i", 0.1709, 0.9554, 0.2326], ["O", "2i", 0.268, 0.8973, 0.963], ["O", "2i", 0.4227, 0.6256, 0.0726], ["O", "2i", 0.4775, 0.0484, 0.7761], ["N", "2i", 0.215, 0.5673, 0.604], ["N", "2i", 0.3283, 0.5999, 0.2881], ["H", "2i", 0.0283, 0.2037, 0.7735], ["H", "2i", 0.0586, 0.8982, 0.7287], ["H", "2i", 0.0978, 0.4458, 0.84], ["H", "2i", 0.1211, 0.6351, 0.8285], ["H", "2i", 0.1626, 0.0965, 0.1217], ["H", "2i", 0.1284, 0.8702, 0.9494], ["H", "2i", 0.2025, 0.0776, 0.0108], ["H", "2i", 0.1949, 0.4578, 0.6527], ["H", "2i", 0.2082, 0.6701, 0.6337], ["H", "2i", 0.266, 0.2072, 0.7782], ["H", "2i", 0.2964, 0.893, 0.7343], ["H", "2i", 0.3577, 0.9345, 0.8966], ["H", "2i", 0.3683, 0.7293, 0.0408], ["H", "2i", 0.389, 0.6185, 0.1468], ["Cl", "2i", 0.2295, 0.251, 0.5354], ["Cl", "2i", 0.2644, 0.9053, 0.4785], ["Cl", "2i", 0.3158, 0.2886, 0.2949]], "relaxed_in": "r²SCAN+rVV10", "before_relaxation": {"source": "a measured one from the Crystallography Open Database", "space_group": "P-1", "cell": {"a": 6.562, "b": 8.457, "c": 13.855, "alpha": 78.75, "beta": 79.37, "gamma": 88.86}, "sites": [["Na", "2i", 0.2446, 0.4282, 0.0156], ["C", "2i", 0.2527, 0.5822, 0.4975], ["C", "2i", 0.2665, 0.4461, 0.4529], ["C", "2i", 0.2807, 0.7304, 0.4294], ["C", "2i", 0.3054, 0.4639, 0.3502], ["C", "2i", 0.3186, 0.7369, 0.328], ["C", "2i", 0.3439, 0.8966, 0.2547], ["O", "2i", 0.0817, 0.5307, 0.8791], ["O", "2i", 0.1371, 0.2758, 0.7768], ["O", "2i", 0.1503, 0.1573, 0.0539], ["O", "2i", 0.1709, 0.8243, 0.7327], ["O", "2i", 0.1812, 0.9559, 0.2293], ["O", "2i", 0.27, 0.8947, 0.9599], ["O", "2i", 0.4202, 0.6228, 0.0714], ["O", "2i", 0.4767, 0.0478, 0.7753], ["N", "2i", 0.2151, 0.5725, 0.5971], ["N", "2i", 0.3316, 0.605, 0.2869], ["H", "2i", 0.0236, 0.2049, 0.7715], ["H", "2i", 0.0616, 0.8951, 0.7248], ["H", "2i", 0.0974, 0.4545, 0.85], ["H", "2i", 0.1051, 0.6248, 0.8371], ["H", "2i", 0.1518, 0.0952, 0.1182], ["H", "2i", 0.1559, 0.8687, 0.9386], ["H", "2i", 0.1931, 0.0855, 0.0215], ["H", "2i", 0.1932, 0.4667, 0.6396], ["H", "2i", 0.1954, 0.6718, 0.6216], ["H", "2i", 0.251, 0.2092, 0.7735], ["H", "2i", 0.3013, 0.8726, 0.7246], ["H", "2i", 0.3489, 0.9297, 0.8997], ["H", "2i", 0.3825, 0.7193, 0.0448], ["H", "2i", 0.4098, 0.618, 0.1377], ["Cl", "2i", 0.2332, 0.259, 0.5301], ["Cl", "2i", 0.2642, 0.9073, 0.4741], ["Cl", "2i", 0.3214, 0.2962, 0.2953]]}}, "notes_on_the_results": {"notes": ["DFT reaches this structure both by itself and after a learned potential has taken the relaxation's first steps. No distortion of lower symmetry was looked for, except any that an order of spins or orbitals brings, so the crystal may be unstable against one.", "Through its 5 O, Na shares edges with 2 Na. That count leaves out C, N and Cl.", "The strongest bonds, judged by their lengths, form chains and separate C₆H₂O₂N₂Cl₃ and H₂O groups, and the shortest contact between those is O–H at 1.73 Å. Between atoms other than H it is O–O at 2.70 Å.", "The formation energy is relative to bcc Na, graphite, O₂ molecules, N₂ molecules, H₂ molecules and Cl₂ molecules.", "No moments survive from a start with parallel spins.", "The band gap is indirect, from the zone-boundary point k = (0, 0.5, 0) to the zone-boundary point k = (0, 0, 0.5). The least direct gap lies at a point near k = (0, 0.1, 0.42). Here k is in the reciprocal axes of the conventional cell."]}, "run_times": {"relaxation_and_ground_state": ["The learned potential PET-MAD, first guess at the structure, which DFT may not use (68 atoms): 56 s on 4 vCPUs (AMD EPYC).", "r²SCAN+rVV10 single point, 2 runs (68 atoms, 18 k-points, spin-polarised): 20 s each on 16 vCPUs (AMD EPYC).", "r²SCAN+rVV10 relaxation, 3 runs (68 atoms): from 28 s (12 k-points, 8 steps) to 46 s (18 k-points, 12 steps) on 16 vCPUs (AMD EPYC), summing to 1.8 min.", "r²SCAN+rVV10 single point with band energies, 3 runs (68 atoms, 18 k-points): from 15 s (bands at 15 k-points) to 47 s (bands at 95 k-points) on 16 vCPUs (AMD EPYC), summing to 93 s.", "Together these used 67 vCPU-minutes."]}}